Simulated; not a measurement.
{"formula": "ZnICl", "space_group": "Cmmm", "property": "spin–orbit splittings at the band edges", "method": {"name": "r²SCAN with spin–orbit coupling", "program": "dft", "known_error": "In our tests on 11 semiconductors with no atom heavier than tellurium, r²SCAN's split-off energies were typically 5% under the measured ones (in Carrier and Wei, arXiv:cond-mat/0403409), while its gaps are usually too narrow, and its spin splittings have had only one test against measurement (Sakano et al., arXiv:1205.3005)."}, "notes": ["The bands, and so the gap, were made self-consistent with spin–orbit coupling, with no atom moved.", "The crystal has an inversion, which with time reversal keeps every level twofold, so no band's spins are split.", "The remaining notes are on the crystal's structure and ground state.", "The gap of a halide in r²SCAN+rVV10 is typically 25 to 35% too narrow, by our tests.", "With spin–orbit coupling a gap in r²SCAN+rVV10 is usually too narrow, so it needn't be nearer the real one than the gap without."], "structure": {"cell": {"a": 8.646, "b": 10.657, "c": 4.073}, "sites": [["Zn", "4i", 0, 0.1466, 0], ["I", "4j", 0, 0.2961, 0.5], ["Cl", "4g", 0.196, 0, 0]], "relaxed_in": "r²SCAN+rVV10", "starting_structure": "a calculated one from the Alexandria database"}, "values": {"r²SCAN_gap_without_the_coupling_eV": 3.59, "r²SCAN_gap_with_the_coupling_eV": 3.46, "valence_top_at": "Γ", "conduction_bottom_at": "Γ", "valence_spin_splitting_meV": 0, "valence_spin_splitting_coefficient_α_eV_Å": 0, "conduction_spin_splitting_meV": 0, "conduction_spin_splitting_coefficient_α_eV_Å": 0}, "ground_state": {"method": "r²SCAN+rVV10", "program": "dft", "energy_above_hull_meV_per_atom": 20, "magnetic_order": "none"}, "notes_on_the_results": {"notes": ["Without the coupling, neither edge is a threefold level that lies clear of the other bands, so no split-off energy is given."]}, "run_times": {"this_property": ["r²SCAN single point, 2 runs (6 atoms): 7 s (54 k-points) and 11 s (240 k-points) on 4 vCPUs (Intel Xeon).", "r²SCAN single point with band energies, 2 runs (6 atoms, 54 k-points): 9 s (bands at 8 k-points) and 11 s (bands at 73 k-points) on 4 vCPUs (Intel Xeon).", "r²SCAN+SOC single point with band energies (6 atoms, 54 k-points, with a search for the band edges over many further k-points): 15 s on 16 vCPUs (Intel Xeon).", "Together these used 6.5 vCPU-minutes."]}}